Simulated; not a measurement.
{"material": "amorphous Al₀.₇Y₀.₃O₁.₅ on 3C-SiC", "family": "amorphous insulators on silicon, germanium and other cubic channels", "design": {"channel": "3C-SiC", "host": "Al", "guest": "Y", "share": 0.3, "nitrogen": 0}, "what": "one cell of amorphous Al₀.₇Y₀.₃O₁.₅", "formula": "Al32Y14O69", "method": "Quenched from the melt with the learned potential PET-MAD, which also gave the vibrations, and relaxed with its cell in r²SCAN (our DFT code). The gap with vibrations is from one snapshot, so its difference from the gap at rest is noisy. A gap is at Γ. It passes over one filled level for every 20 anions, and up to as many empty ones that are spread over fewer than ten atoms. Our DFT code is version 0.2.0, and VASP is version 6.6.1, in our patched build r10. PET-MAD gives forces in two ways, as the gradient of its energy and by a quicker direct prediction, which needn't agree with it. This cell was quenched with the gradient, and the glasses in the method's own check against measurements with the direct forces. The optical permittivity is from r²SCAN in VASP.", "check_against_measurements": {"summary": "This method failed its check, against internal photoemission from one group on 12 channels and photoemission from seven groups on silicon. Between channels, a change in the insulator's conduction edge over the channel's valence edge was 0.68 eV off (root mean square), where 0.5 was allowed and predicting no change gives 0.70. A change of insulator was 0.69 eV off for electrons, against 0.64, and 0.87 for holes, against 0.92. Without silica, both were about twice as far off as predicting no change. Against internal photoemission, the conduction edges of insulators other than silica lay 0.5 eV too low on silicon, on average, and 0.5 eV too high on germanium. Barriers for holes were 0.7 eV too high on average, and Al₂O₃'s and HfO₂'s on silicon 0.9 to 2.3 eV too high. Nine of the alloy channels weren't compared, SiGe among them. The channel's gap, which the barrier for electrons subtracts, is unchecked, as are the density, the permittivity and the bonds.", "properties": {}}, "caveats": ["By our own rule, a cell is partly crystallised if its cations' strongest Bragg peak is over half a perfect crystal's. Glassy ones have 0.15 to 0.4 of it, and some lie between.", "The hybrid's gaps of these glasses can miss those of real films by about 2 eV either way. Silica's is 9.9 eV against a measured 8.9 (Afanas'ev and Stesmans, 2000)."], "quench_ps": 13.8, "partly_crystallised": false, "density_g_cm3": 3.549, "optical_permittivity_zz": 2.945, "gap_ev": {"r2scan": 4.309, "hse06": 5.331, "dielectric_dependent_pbe0": 6.909, "dielectric_dependent_pbe0_with_vibrations": 6.603}, "cations": {"Al": {"anions_around": 4.188, "median_bond_angstrom": 1.779}, "Y": {"anions_around": 6.571, "median_bond_angstrom": 2.322}}, "largest_force_left_ev_angstrom": 0.036, "structure_from_learned_potential": {"lattice_angstrom": [[11.437, 0.0, 0.0], [0.0, 11.437, 0.0], [0.0, 0.0, 11.437]], "sites_fractional": [["Al", 0.7478, 0.3161, 0.8481], ["O", 0.3628, 0.8633, 0.5238], ["O", 0.5785, 0.9701, 0.2342], ["O", 0.2739, 0.6643, 0.9122], ["O", 0.4501, 0.0348, 0.6587], ["O", 0.886, 0.9705, 0.7648], ["Al", 0.4612, 0.3476, 0.8642], ["Al", 0.5666, 0.8243, 0.3039], ["O", 0.0821, 0.3545, 0.6114], ["Y", 0.1316, 0.5411, 0.5634], ["O", 0.1204, 0.4584, 0.9736], ["O", 0.0753, 0.4855, 0.3563], ["Y", 0.2979, 0.8655, 0.9336], ["Y", 0.1823, 0.8267, 0.6203], ["Y", 0.0871, 0.6826, 0.2948], ["O", 0.7313, 0.5831, 0.7241], ["O", 0.5828, 0.1497, 0.0735], ["Y", 0.247, 0.1691, 0.1513], ["O", 0.7698, 0.3238, 0.9984], ["O", 0.0552, 0.7187, 0.5263], ["Al", 0.4556, 0.8806, 0.6456], ["Al", 0.8879, 0.5407, 0.7697], ["O", 0.3598, 0.0891, 0.2869], ["O", 0.3795, 0.8138, 0.7602], ["Al", 0.5949, 0.5108, 0.7143], ["Al", 0.8146, 0.5681, 0.0626], ["O", 0.6965, 0.8272, 0.821], ["O", 0.935, 0.9488, 0.1661], ["O", 0.3835, 0.0162, 0.0618], ["O", 0.4625, 0.369, 0.0135], ["O", 0.6031, 0.868, 0.6101], ["O", 0.897, 0.6751, 0.3628], ["O", 0.2632, 0.2121, 0.6706], ["O", 0.0378, 0.164, 0.841], ["Al", 0.7206, 0.8856, 0.5109], ["Al", 0.5473, 0.6542, 0.0963], ["O", 0.1158, 0.8312, 0.8025], ["O", 0.7521, 0.0341, 0.5408], ["O", 0.8327, 0.7113, 0.1417], ["Al", 0.2077, 0.2887, 0.5502], ["Al", 0.5685, 0.5597, 0.4258], ["O", 0.5056, 0.7693, 0.0025], ["Y", 0.6723, 0.0143, 0.7374], ["O", 0.7673, 0.1679, 0.8041], ["O", 0.1612, 0.9741, 0.4942], ["O", 0.5083, 0.7012, 0.4168], ["Al", 0.0965, 0.0753, 0.4047], ["Al", 0.914, 0.1213, 0.7667], ["O", 0.257, 0.3506, 0.1874], ["O", 0.154, 0.8126, 0.1798], ["Al", 0.3674, 0.7627, 0.4072], ["Al", 0.8567, 0.8487, 0.077], ["Al", 0.8156, 0.2746, 0.1349], ["Y", 0.3503, 0.0792, 0.4765], ["O", 0.05, 0.528, 0.7589], ["Al", 0.6141, 0.8584, 0.9453], ["O", 0.4094, 0.8484, 0.2848], ["O", 0.4509, 0.2298, 0.5095], ["Al", 0.4858, 0.0985, 0.9711], ["Al", 0.7609, 0.7331, 0.722], ["Al", 0.8501, 0.1483, 0.5015], ["O", 0.1878, 0.1951, 0.433], ["Al", 0.448, 0.3765, 0.4975], ["O", 0.2167, 0.2242, 0.9705], ["O", 0.4511, 0.1918, 0.8505], ["O", 0.9111, 0.7141, 0.7599], ["O", 0.8979, 0.4916, 0.1669], ["O", 0.7089, 0.835, 0.3692], ["O", 0.8028, 0.7715, 0.5752], ["O", 0.3257, 0.4137, 0.8293], ["O", 0.4882, 0.5918, 0.7787], ["O", 0.7905, 0.1231, 0.1823], ["O", 0.8564, 0.3833, 0.751], ["O", 0.9418, 0.0954, 0.3884], ["O", 0.2545, 0.6644, 0.397], ["O", 0.7346, 0.346, 0.2431], ["Al", 0.3532, 0.6555, 0.7739], ["O", 0.9559, 0.8177, 0.968], ["Y", 0.3095, 0.4947, 0.0188], ["Y", 0.5744, 0.401, 0.1584], ["Y", 0.0697, 0.4153, 0.1535], ["O", 0.2926, 0.4141, 0.5041], ["O", 0.5512, 0.481, 0.5641], ["Y", 0.2959, 0.4948, 0.3056], ["Y", 0.0705, 0.6409, 0.9109], ["O", 0.6215, 0.7245, 0.2079], ["O", 0.66, 0.5506, 0.0641], ["O", 0.1833, 0.5741, 0.1653], ["O", 0.8839, 0.5628, 0.9276], ["O", 0.6054, 0.3765, 0.7986], ["O", 0.484, 0.4441, 0.3577], ["O", 0.439, 0.5605, 0.1538], ["O", 0.9312, 0.1807, 0.628], ["Al", 0.1574, 0.0989, 0.9079], ["Al", 0.9631, 0.8506, 0.8194], ["O", 0.9685, 0.2435, 0.1703], ["O", 0.2562, 0.6477, 0.6561], ["Y", 0.8588, 0.4531, 0.3576], ["O", 0.9134, 0.5221, 0.5615], ["Al", 0.9225, 0.3473, 0.6096], ["O", 0.5483, 0.9852, 0.8881], ["Al", 0.3593, 0.1227, 0.7463], ["Al", 0.9372, 0.098, 0.2289], ["Al", 0.088, 0.9378, 0.1443], ["Al", 0.9095, 0.6743, 0.5176], ["O", 0.1482, 0.9956, 0.0187], ["O", 0.2693, 0.0281, 0.8267], ["O", 0.8388, 0.304, 0.4821], ["O", 0.7046, 0.5705, 0.3624], ["Al", 0.7607, 0.7014, 0.2875], ["Y", 0.145, 0.3483, 0.8195], ["O", 0.1042, 0.0614, 0.2452], ["Al", 0.672, 0.0433, 0.136], ["Al", 0.4274, 0.9822, 0.2077], ["O", 0.7203, 0.9199, 0.0464]]}, "structure_after_r2scan": {"lattice_angstrom": [[11.479, -0.157, 0.126], [-0.157, 11.623, 0.163], [0.126, 0.163, 11.271]], "sites_fractional": [["Al", 0.7425, 0.3104, 0.8548], ["O", 0.3636, 0.8673, 0.5182], ["O", 0.5743, 0.9588, 0.2268], ["O", 0.2693, 0.6675, 0.9083], ["O", 0.4257, 0.0443, 0.6455], ["O", 0.897, 0.9742, 0.773], ["Al", 0.4579, 0.3294, 0.8865], ["Al", 0.565, 0.8184, 0.3024], ["O", 0.0802, 0.3573, 0.6101], ["Y", 0.1308, 0.5465, 0.5619], ["O", 0.1242, 0.4591, 0.9778], ["O", 0.0679, 0.4889, 0.3612], ["Y", 0.2688, 0.869, 0.9261], ["Y", 0.1825, 0.831, 0.6127], ["Y", 0.0873, 0.6837, 0.2915], ["O", 0.7271, 0.5762, 0.7294], ["O", 0.5829, 0.1281, 0.0591], ["Y", 0.3091, 0.2051, 0.1328], ["O", 0.7557, 0.3206, 0.0073], ["O", 0.0566, 0.723, 0.5221], ["Al", 0.451, 0.8969, 0.643], ["Al", 0.8882, 0.534, 0.7586], ["O", 0.3659, 0.08, 0.2706], ["O", 0.3735, 0.8243, 0.7583], ["Al", 0.5861, 0.5088, 0.7259], ["Al", 0.8199, 0.5718, 0.0637], ["O", 0.7096, 0.8209, 0.8183], ["O", 0.9362, 0.9523, 0.1641], ["O", 0.384, 0.9942, 0.0455], ["O", 0.449, 0.3332, 0.0433], ["O", 0.5978, 0.8859, 0.6065], ["O", 0.8973, 0.6803, 0.3655], ["O", 0.2611, 0.2356, 0.683], ["O", 0.0356, 0.1776, 0.8501], ["Al", 0.7183, 0.8868, 0.5067], ["Al", 0.5557, 0.6501, 0.0972], ["O", 0.1144, 0.8267, 0.7973], ["O", 0.7625, 0.0309, 0.5369], ["O", 0.8301, 0.7123, 0.1439], ["Al", 0.2064, 0.2933, 0.5505], ["Al", 0.5685, 0.563, 0.4358], ["O", 0.5191, 0.7588, 0.0002], ["Y", 0.6998, 0.0035, 0.7346], ["O", 0.7693, 0.1649, 0.8126], ["O", 0.1624, 0.978, 0.4837], ["O", 0.5058, 0.6995, 0.4264], ["Al", 0.1006, 0.0823, 0.3949], ["Al", 0.9175, 0.1251, 0.7772], ["O", 0.254, 0.3606, 0.1979], ["O", 0.1555, 0.8239, 0.1837], ["Al", 0.3668, 0.7591, 0.4132], ["Al", 0.8611, 0.8492, 0.0772], ["Al", 0.8068, 0.2707, 0.1427], ["Y", 0.3485, 0.0809, 0.4625], ["O", 0.0518, 0.5231, 0.7583], ["Al", 0.6218, 0.8525, 0.9403], ["O", 0.408, 0.8345, 0.2801], ["O", 0.4406, 0.2359, 0.495], ["Al", 0.4923, 0.0738, 0.9555], ["Al", 0.7633, 0.7223, 0.7239], ["Al", 0.8573, 0.1497, 0.5002], ["O", 0.1897, 0.1982, 0.4368], ["Al", 0.4434, 0.3802, 0.4995], ["O", 0.2161, 0.2224, 0.9738], ["O", 0.4456, 0.1807, 0.8524], ["O", 0.9146, 0.712, 0.7497], ["O", 0.9039, 0.4999, 0.1697], ["O", 0.7079, 0.8347, 0.3655], ["O", 0.7954, 0.7725, 0.5746], ["O", 0.3365, 0.4097, 0.848], ["O", 0.4851, 0.6014, 0.7778], ["O", 0.7861, 0.1184, 0.1857], ["O", 0.8526, 0.3777, 0.7529], ["O", 0.947, 0.101, 0.3854], ["O", 0.2515, 0.6631, 0.3987], ["O", 0.7329, 0.3461, 0.2521], ["Al", 0.3545, 0.6691, 0.7697], ["O", 0.9524, 0.8045, 0.9656], ["Y", 0.3088, 0.5084, 0.0167], ["Y", 0.5794, 0.4043, 0.1667], ["Y", 0.0705, 0.4127, 0.1623], ["O", 0.291, 0.4201, 0.5035], ["O", 0.545, 0.4777, 0.5738], ["Y", 0.3018, 0.5049, 0.3045], ["Y", 0.0668, 0.6341, 0.9056], ["O", 0.6197, 0.7128, 0.2166], ["O", 0.6658, 0.5489, 0.0665], ["O", 0.1867, 0.5793, 0.1643], ["O", 0.8828, 0.5583, 0.9228], ["O", 0.5984, 0.3749, 0.816], ["O", 0.487, 0.4532, 0.3604], ["O", 0.443, 0.5541, 0.1481], ["O", 0.9327, 0.1778, 0.6318], ["Al", 0.1506, 0.103, 0.912], ["Al", 0.963, 0.8457, 0.8172], ["O", 0.9575, 0.2501, 0.1706], ["O", 0.2579, 0.6542, 0.6526], ["Y", 0.8591, 0.4585, 0.3636], ["O", 0.9103, 0.5326, 0.5757], ["Al", 0.9247, 0.3378, 0.6157], ["O", 0.5594, 0.9731, 0.869], ["Al", 0.3488, 0.1299, 0.7417], ["Al", 0.9384, 0.1016, 0.2238], ["Al", 0.092, 0.9488, 0.1491], ["Al", 0.9094, 0.6815, 0.522], ["O", 0.1298, 0.9844, 0.0042], ["O", 0.2529, 0.0349, 0.8191], ["O", 0.8451, 0.304, 0.4855], ["O", 0.7069, 0.5717, 0.3745], ["Al", 0.7606, 0.7019, 0.2926], ["Y", 0.1509, 0.351, 0.8233], ["O", 0.1065, 0.0748, 0.2349], ["Al", 0.6739, 0.0345, 0.1309], ["Al", 0.4224, 0.9659, 0.1964], ["O", 0.7265, 0.9172, 0.0412]]}, "run_times": ["r²SCAN and HSE06 on the channel's crystal in our DFT code (8 atoms): 9 s on 16 vCPUs (AMD EPYC).", "melt and quench of the insulator on the channel with PET-MAD, 10 runs (240 atoms): 453 to 1,575 s each on 16 vCPUs (AMD EPYC, Intel Xeon).", "r²SCAN relaxation of the stack in our DFT code, 10 runs (240 atoms): 89 to 199 s each on 16 vCPUs (Intel Xeon).", "melt, quench and vibrations of the glass with PET-MAD, on its energy's gradient, 6 runs (115 atoms): 2,266 to 3,329 s each on 4 vCPUs (AMD EPYC, Intel Xeon).", "r²SCAN relaxation of the glass in our DFT code, 6 runs (115 atoms): 130 to 375 s each on 16 vCPUs (Intel Xeon).", "levels of the glass in our DFT code, once with HSE06 and twice with dielectric-dependent PBE0, 6 runs (115 atoms): 246 to 623 s each on 16 vCPUs (Intel Xeon)."]}